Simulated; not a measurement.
{"formula": "Ba3LaTa3O12", "space_group": "R3m", "property": "large polarons", "method": {"name": "r²SCAN, by Fröhlich's model and Feynman's solution of it, from the band masses, the Born charges and the vibrations at Γ", "program": "dft", "known_error": "In our tests on six simple semiconductors and halides, the electrons' coupling lay within 20% of the value that follows from measurements in five (listed by Devreese, arXiv:cond-mat/0004497) and was half of it in CuCl (whose measured phonon we took from memory), and holes, edges of d or f bands and compounds of Pb, Bi or Po weren't tested."}, "notes": ["The values leave out spin–orbit coupling.", "The remaining notes are on the crystal's structure and ground state.", "In a wide-gap oxide of Ti, V, Nb, Ta, Mo or W, the gap in r²SCAN is typically 0 to 15% below the measured edge of absorption, by our tests."], "structure": {"cell": {"a": 5.751, "c": 27.678}, "sites": [["Ba", "3a", 0, 0, 0], ["Ba", "3a", 0, 0, 0.1546], ["Ba", "3a", 0, 0, 0.5776], ["La", "3a", 0, 0, 0.722], ["Ta", "3a", 0, 0, 0.2901], ["Ta", "3a", 0, 0, 0.4434], ["Ta", "3a", 0, 0, 0.8664], ["O", "9b", 0.1662, 0.8338, 0.3241], ["O", "9b", 0.1656, 0.8344, 0.9091], ["O", "9b", 0.1685, 0.8315, 0.078], ["O", "9b", 0.1689, 0.8311, 0.4934]], "relaxed_in": "r²SCAN", "starting_structure": "a calculated one from the Materials Project"}, "values": {"electron_frohlich_coupling": null, "electron_polaron_binding_meV": null, "electron_polaron_mass_m_e": null, "hole_frohlich_coupling": null, "hole_polaron_binding_meV": null, "hole_polaron_mass_m_e": null, "mean_longitudinal_polar_phonon_meV": null}, "ground_state": {"method": "r²SCAN", "program": "dft", "energy_above_hull_meV_per_atom": 42, "magnetic_order": "none"}, "notes_on_the_results": {"notes": ["A vibration at Γ is imaginary, at 165i cm⁻¹, so the crystal would distort. That vibration's kinetic energy is 100% O. The model can't be solved with that vibration. ε∞, which doesn't depend on the vibrations, is 4.71."]}, "run_times": {"this_property": ["r²SCAN DFPT Γ-point phonons, permittivity and Born charges with their ground state (19 atoms, 32 k-points, further k-points of its own for the field's response): 75 s on 4 vCPUs (AMD EPYC 9R45).", "r²SCAN single point with band energies, 2 runs (19 atoms, 32 k-points, bands at 56 k-points): 12 to 26 s each on 16 vCPUs.", "r²SCAN single point with band energies, 2 runs (19 atoms, 32 k-points, bands at 11 k-points): 13 s each on 4 vCPUs (AMD EPYC).", "Together these used 17 vCPU-minutes."]}}